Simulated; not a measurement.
{"material": "amorphous Ti₆₃Nb₃₀Ta₇ oxide", "nominal_atomic_percent": {"Nb": 9.42, "O": 68.6, "Ta": 2.2, "Ti": 19.78}, "how_its_cells_were_made": "The learned potential PET-MAD-S 1.6 cooled 6 melts of about 102 atoms (starting temperature 3200 to 3700 K) at 70 to 81 K/ps, with its pressure corrected to DFT's, to 45% of their starting temperature, and then to 300 K in a few ps. VASP, in r²SCAN+rVV10 without spin, then relaxed each glass's atoms and volume at 0 K. Springs kept the hot anions from pairing. So fast a quench leaves more disorder than a real glass has, and the composition may really crystallise or unmix.", "cell": "Number 2 of 6. One cell's values scatter about the glass's.", "atoms_in_the_cell": {"Nb": 9, "O": 70, "Ta": 3, "Ti": 20}, "structure": {"method": "A learned potential's quench, last relaxed in r²SCAN+rVV10 by our DFT code.", "cubic_cell_side_angstrom": 10.728, "positions_angstrom": {"Nb": [[0.2, 3.95, 6.39], [4.55, 10.19, 5.85], [9.76, 1.42, 8.29], [7.92, 4.08, 7.54], [8.84, 9.63, 0.12], [1.22, 6.18, 2.81], [1.91, 8.45, 5.74], [4.85, 7.34, 3.09], [2.72, 10.33, 2.04]], "O": [[0.59, 10.42, 8.5], [9.45, 8.5, 9.26], [3.05, 5.92, 9.35], [6.8, 3.13, 4.35], [3.66, 3.34, 8.11], [6.03, 1.11, 2.53], [6.83, 8.4, 2.65], [7.84, 2.03, 8.1], [10.19, 4.82, 4.78], [6.61, 10.16, 8.79], [10.56, 5.79, 6.94], [3.77, 8.28, 5.09], [4.07, 9.08, 2.47], [8.68, 10.64, 3.38], [9.07, 0.36, 9.63], [10.65, 5.95, 9.63], [7.29, 10.46, 0.95], [6.27, 6.01, 2.46], [2.33, 9.82, 0.35], [7.85, 5.22, 5.97], [1.87, 7.02, 1.25], [8.11, 5.53, 8.66], [2.67, 6.84, 6.78], [5.26, 0.85, 6.92], [9.18, 2.52, 2.9], [8.14, 5.52, 0.61], [10.09, 10.36, 1.17], [9.72, 3.54, 8.39], [4.25, 8.61, 9.74], [0.53, 9.86, 5.84], [5.72, 6.85, 4.76], [7.1, 7.64, 9.8], [2.93, 9.58, 7.28], [6.13, 3.71, 7.8], [9.12, 3.03, 6.08], [0.82, 1.83, 1.69], [0.43, 1.56, 4.4], [1.08, 10.17, 2.99], [8.83, 7.87, 0.93], [0.59, 1.97, 7.02], [1.72, 7.97, 9.41], [1.37, 4.36, 8.11], [5.67, 1.68, 10.07], [2.14, 3.62, 10.67], [5.4, 4.69, 10.13], [8.35, 4.87, 3.0], [9.23, 0.1, 7.02], [4.2, 2.56, 4.55], [10.28, 4.02, 0.7], [1.88, 3.89, 5.54], [8.31, 2.32, 0.3], [3.37, 6.37, 3.37], [8.83, 7.96, 6.66], [3.33, 1.36, 2.01], [2.84, 1.62, 6.62], [3.03, 0.8, 9.2], [5.36, 6.58, 7.98], [6.56, 3.42, 1.63], [1.12, 7.36, 4.43], [1.57, 4.33, 2.68], [2.86, 10.5, 4.85], [10.24, 6.37, 2.35], [5.81, 10.21, 4.53], [5.44, 8.72, 6.85], [4.18, 3.85, 2.08], [0.65, 7.99, 7.23], [0.57, 2.08, 9.49], [4.39, 4.98, 6.31], [8.69, 7.26, 4.08], [4.48, 6.68, 1.01]], "Ta": [[5.8, 8.4, 8.77], [10.4, 0.82, 2.76], [1.33, 6.42, 8.26]], "Ti": [[9.15, 6.48, 5.62], [7.01, 10.16, 3.0], [2.2, 9.85, 9.01], [4.72, 4.82, 8.5], [4.64, 6.85, 6.18], [1.39, 0.74, 5.64], [6.25, 1.17, 8.41], [5.46, 2.72, 3.24], [3.55, 3.35, 6.03], [9.89, 9.18, 7.49], [5.36, 4.95, 1.19], [2.31, 3.02, 1.63], [6.74, 1.63, 0.77], [8.8, 6.65, 9.99], [8.63, 3.82, 1.39], [3.09, 7.28, 10.63], [8.17, 6.77, 2.41], [2.24, 2.15, 8.4], [0.4, 3.93, 9.89], [8.59, 3.61, 4.29]]}}, "density": {"method": "The volume that VASP's r²SCAN+rVV10 gave after the learned potential's quench.", "known_error": "It was 4% from the measured density (root mean square) in 45 oxide glasses and dense films.", "g_per_cm3": 4.65}, "thermal_conductivity": {"method": "Calculated by the harmonic theory of Allen and Feldman, in r²SCAN+rVV10 without spin, by our plane-wave PAW DFT code. That relaxed the cell's atoms again at its volume, to 0.003 eV/Å, and found its force constants by perturbation theory, at 500 eV and Γ. They were interpolated to 4×4×4 wavevectors, with the long-ranged forces of the Born charges. A mode's diffusivity sums its couplings to the others by the heat flux, and we gave that sum's delta function a Gaussian's standard deviation of 1.2 meV, which is four spacings of the lower half of the modes. The modes have Bose–Einstein statistics, and the structure is frozen at every temperature. Anharmonicity, the long free paths of sound waves, any electrons' heat and a film's interfaces are left out.", "known_error": "It usually reads low, and it failed its check on films. For about 55 bulk oxide glasses at room temperature, it gave a median 0.8 of the measured value, and 0.65 to 1.1 for eight in ten. About a quarter of those were measured as diffusivities, which we multiplied by our own heat capacities. For 19 oxide and nitride films the median was 0.8 too, but that range was 0.5 to 1.6, and it predicted the changes between one laboratory's films no better than assuming none. In–Zn and In–Ga–Zn oxides read 0.45 to 0.75, and no oxide of Hf or Zr could be checked. Other temperatures are nearly unchecked, and the cold values can be much lower still, as Si₃N₄'s was at 100 K.", "cautions": ["Some of these results are doubtful; see the notes after them."], "at_300_k_w_per_m_k": 1.02, "along_x_y_and_z_at_300_k_w_per_m_k": [0.958, 1.12, 0.991], "by_temperature_w_per_m_k": {"100 K": 0.487, "150 K": 0.689, "200 K": 0.837, "250 K": 0.945, "300 K": 1.02, "400 K": 1.13, "500 K": 1.19, "600 K": 1.22}, "notes_on_the_results": {"cautions": ["In this cell, some interpolated modes away from Γ are imaginary, and are left out.", "In this cell, halving or doubling the Gaussian changes the value at 100 K by 11%."]}}, "dielectric_response": {"method": "Perturbation theory in r²SCAN+rVV10 by our DFT code, on a shifted 2×2×2 mesh, with the ions' part from the harmonic modes at Γ. One soft mode can dominate that part in a cell.", "known_error": "These weren't themselves checked against measurements. In 356 oxide cells both constants were a median 2% above those of a method in VASP, whose static constant erred by about 25% against measured oxides. That one was 1.6 to 1.8 times too high for five of nine films with much La or Zr, and only 0.4 to 0.6 of the four highest measured constants, those of Nb₂O₅, SrTa₂O₆, LaLuO₃ and a bismuth borate.", "electronic_dielectric_constant": 5.32, "static_dielectric_constant": 27.0, "mean_born_charges_e": {"Nb": 6.19, "O": -2.62, "Ta": 6.71, "Ti": 5.39}}, "run_times": ["r²SCAN+rVV10 relaxation, perturbation theory with a field and Allen–Feldman sums in our DFT code (102 atoms): 555 s on 16 vCPUs (AMD EPYC)."]}